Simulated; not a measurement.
{"molecule": "W(CO)4(NMe3)", "what": "The cross section and rate for the ionisation of tetracarbonyl(trimethylamine)tungsten by electrons, with its polarisability, in the gas", "formula": "C7H9NO4W", "ligands": {"CO": "carbonyl", "NMe3": "trimethylamine"}, "about": "Each species is calculated as one molecule in vacuum, in its lowest form found. Molecules are chosen to fill series, and some have never been made.", "series": ["The ions of M(CO)4(NMe3), in the gas", "The ions of W(CO)4L (L neutral), in the gas"], "method": {"structure": "The lowest form found of the neutral, a singlet, from starts that the learned potential OrbMol-v2 proposed. It was relaxed in ωB97X-D3(BJ), in PySCF.", "cross_section": "The binary-encounter-Bethe (BEB) model of Kim and Rudd (Phys. Rev. A 50, 3954), a formula with no fitted constant, on the binding and kinetic energies of Hartree–Fock orbitals from PySCF 2.15.1. Those are in def2-TZVP. The level with the largest share (100%) of the orbital that ωB97X-D3(BJ)'s ion lacks is moved to ωB97M-V's vertical ionisation energy, as is any that lies above that, and the others keep Hartree–Fock's energies, which are often too deep. The rates depend strongly on those levels, so they're rougher than the peak. It's the total over all the ions that a collision gives, but leaves out excitation followed by autoionisation. Orbitals of like energies are listed together. Atoms beyond Ne have that basis uncontracted, and SBKJC core potentials, after Huo and Kim (Chem. Phys. Lett. 319, 576). Ionisation from those cores is left out.", "on_G₀W₀'s_levels": "The same sum, on ωB97X-D3(BJ)'s orbitals in that basis, with their binding energies from PySCF's G₀W₀ (density-fitted, by analytic continuation), and with no level moved. Each estimates a band of the photoelectron spectrum, without spin–orbit coupling, though beyond about 20 eV a real band often breaks up into satellites. Levels that DFT puts deeper than 40 eV only keep DFT's energies, and are marked so. A level's make-up is Löwdin's, in the free atoms' orbitals.", "dipole_and_polarisability": "ωB97M-V without its VV10 term, in PySCF, with all electrons in x2c-TZVPPall and diffuse functions. The polarisability is the electronic part alone, from the dipole in small static fields."}, "checks_against_measurements": ["On 1 measured peak cross section of a transition metal's compound, BEB on Hartree–Fock's levels is off by 0.30 Å² (2.0%), but that is too few to judge. BEB on G₀W₀'s levels is off by 9.7%.", "The rates, and the cross sections away from the peak, aren't checked.", "On 23 measured first photoelectron bands of transition metals' compounds (mostly closed shells), G₀W₀ is off by a mean of 0.25 eV (2.6%) and at most 0.7 eV, which passes the limit of 5% that was set beforehand. Their deeper levels aren't checked.", "On 16 measured polarisabilities (of hydrides, halides, three metallocenes and OsO4), ωB97M-V is off by a mean of 0.31 Å³ (3.6%), which passes the limit of 6% that was set beforehand, as do its trends. It had no case like this one, so this counts as unchecked."], "vertical_ionisation_energy_eV": {"ωB97M-V": 7.12, "PBE0-D3(BJ)": 7.35, "r²SCAN-D4": 7.42, "B2GP-PLYP-D3(BJ)": 7.47}, "Hartree–Fock_orbitals_[binding_eV,kinetic_eV,electrons]": [[7.6, 40.3, 2, "moved to the ionisation energy"], [7.7, 40.8, 2], [8.0, 40.9, 2], [12.7, 42.7, 2], [15.0, 42.1, 2], [15.3, 35.3, 2], [15.4, 47.8, 2], [15.7, 30.3, 2], [15.7, 53.5, 4], [16.2, 50.9, 6], [16.4, 39.8, 4], [16.6, 32.2, 2], [17.1, 49.1, 8], [18.2, 49.1, 2], [18.8, 31.0, 4], [19.6, 33.0, 2], [20.6, 66.3, 4], [21.3, 69.6, 2], [22.0, 57.1, 2], [23.7, 38.5, 2], [27.5, 36.8, 4], [35.3, 46.5, 2], [39.2, 76.5, 4], [40.4, 77.1, 4], [52.3, 48.8, 6], [92.1, 36.3, 2], [308.3, 436.1, 14], [425.7, 602.0, 2], [560.9, 794.4, 8]], "BEB_cross_section_Å²": {"8 eV": 0.274, "10 eV": 1.6, "12 eV": 2.8, "15 eV": 4.36, "20 eV": 8.53, "30 eV": 16.5, "50 eV": 23.7, "70 eV": 25.8, "100 eV": 25.8, "200 eV": 21.3, "500 eV": 12.9, "1000 eV": 7.94}, "its_peak": {"eV": 83, "Å²": 26.1}, "BEB_rate_coefficient_for_Maxwellian_electrons_m³_per_s": {"kT = 2 eV": {"value": 1.6e-15, "with_the_methods'_highest_and_lowest_ionisation_energies": [1.4e-15, 1.6e-15]}, "kT = 3 eV": {"value": 8.1e-15, "with_the_methods'_highest_and_lowest_ionisation_energies": [7.6e-15, 8.1e-15]}, "kT = 5 eV": {"value": 3.8e-14, "with_the_methods'_highest_and_lowest_ionisation_energies": [3.7e-14, 3.8e-14]}, "kT = 10 eV": {"value": 1.8e-13, "with_the_methods'_highest_and_lowest_ionisation_energies": [1.7e-13, 1.8e-13]}}, "on_G₀W₀'s_levels": {"G₀W₀_levels_[binding_eV,kinetic_eV,electrons,make-up]": [[7.2, 44.0, 4, "58% W 5d, 24% O 2p"], [7.5, 44.1, 2, "62% W 5d, 25% O 2p"], [11.4, 44.3, 2, "52% N 2p, 21% H 1s"], [13.1, 52.4, 2, "32% C 2s, 31% O 2p"], [13.6, 54.5, 2, "50% O 2p, 22% C 2p"], [14.0, 53.0, 6, "52% O 2p, 26% C 2p"], [14.2, 37.9, 4, "48% C 2p, 27% H 1s"], [14.4, 49.6, 4, "52% O 2p, 34% C 2p"], [14.7, 31.9, 2, "56% C 2p, 37% H 1s"], [15.0, 50.6, 4, "60% O 2p, 33% C 2p"], [15.1, 43.3, 2, "41% C 2p, 36% O 2p"], [15.2, 33.7, 2, "54% C 2p, 27% H 1s"], [15.2, 46.9, 2, "53% O 2p, 37% C 2p"], [15.4, 53.7, 2, "40% O 2p, 20% C 2p"], [15.5, 38.9, 2, "47% C 2p, 28% O 2p"], [17.3, 65.7, 2, "45% O 2p, 22% C 2s"], [17.4, 32.3, 4, "48% C 2p, 22% H 1s"], [17.5, 43.6, 2, "32% C 2p"], [17.7, 56.7, 2, "35% O 2p"], [18.0, 69.6, 2, "55% O 2p, 20% O 2s"], [18.6, 51.3, 2, "28% C 2s, 23% O 2p"], [21.3, 39.5, 2, "36% H 1s, 24% C 2s"], [24.3, 37.9, 4, "46% C 2s, 30% H 1s"], [30.2, 47.3, 2, "44% N 2s, 25% C 2s"], [32.8, 77.6, 4, "58% O 2s"], [33.7, 78.2, 4, "58% O 2s"], [47.2, 49.1, 6, "96% W 5p", "DFT's"], [82.7, 37.0, 2, "94% W 5s", "DFT's"], [281.8, 435.4, 14, "99% C 1s", "DFT's"], [394.5, 601.5, 2, "100% N 1s", "DFT's"], [524.2, 793.7, 8, "100% O 1s", "DFT's"]], "BEB_cross_section_Å²": {"8 eV": 0.465, "10 eV": 1.84, "12 eV": 3.09, "15 eV": 5.19, "20 eV": 11.2, "30 eV": 20.4, "50 eV": 28.3, "70 eV": 30.4, "100 eV": 30.0, "200 eV": 24.5, "500 eV": 14.7, "1000 eV": 9.01}, "its_peak": {"eV": 79, "Å²": 30.5}, "BEB_rate_coefficient_for_Maxwellian_electrons_m³_per_s": {"kT = 2 eV": 1.9e-15, "kT = 3 eV": 9.8e-15, "kT = 5 eV": 4.8e-14, "kT = 10 eV": 2.2e-13}, "agreement": "Its first level, at 7.14 eV, is within 1% of ωB97M-V's vertical ionisation energy without its spin–orbit shift. Its peak is 17% above that on Hartree–Fock's levels, and its rate at kT = 3 eV is 21% above theirs."}, "in_ωB97M-V": {"dipole_moment_D": 8.9, "mean_polarisability_Å³": 23.5}, "atoms_in_ωB97X-D3(BJ)_Å": "W 0.000 0.000 0.000; C 0.115 1.895 -0.746; O 0.263 2.919 -1.246; C -0.059 -0.599 -1.837; O -0.137 -0.959 -2.937; C 0.154 -1.968 0.514; O 0.325 -3.087 0.712; C 1.966 -0.025 -0.138; O 3.121 -0.026 -0.179; C -1.624 0.728 2.284; N -2.075 0.290 0.950; C -2.875 -0.944 1.062; C -2.895 1.340 0.318; H -1.013 -0.065 2.743; H -1.020 1.645 2.183; H -2.473 0.945 2.955; H -3.112 -1.311 0.054; H -2.299 -1.715 1.587; H -3.814 -0.753 1.613; H -3.835 1.494 0.880; H -3.132 1.041 -0.712; H -2.335 2.283 0.288", "run_times": ["ωB97X-D3(BJ) relaxations of a neutral species, with its vibrations, and its single points in four functionals and with spin–orbit coupling, and its ions at that structure, its Hartree–Fock orbitals and its dipole in small fields, in PySCF (22 atoms): 2,193 s on 16 vCPUs (AMD EPYC).", "ωB97X-D3(BJ) single points of a neutral and its cation, with the neutral's Hartree–Fock orbitals and G0W0 levels, in PySCF (22 atoms): 395 s on 16 vCPUs (AMD EPYC)."]}